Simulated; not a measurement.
{"material": "amorphous B₆₀Al₂₇Ge₈P₅ oxide", "family": "silicate glasses and oxynitrides", "design": {"base": "B", "second": "Ge", "second_percent": 8, "third": "P", "third_percent": 5, "fourth": "Al", "fourth_percent": 27, "nitrogen": 0}, "nominal_atomic_percent": {"Al": 10.42, "B": 23.17, "Ge": 3.09, "O": 61.39, "P": 1.93}, "method": "The learned potential PET-MAD-S 1.6 cooled 6 melts of about 101 atoms (starting temperature 3200 to 3900 K) at 87 to 110 K/ps, with its pressure corrected to DFT's, to 45% of their starting temperature, and then to 300 K in a few ps. r²SCAN+rVV10 then relaxed each glass's atoms and volume at 0 K. Springs kept the hot anions from pairing. So fast a quench leaves more disorder than a real glass has, and the composition may really crystallise or unmix. VASP then calculated the cells in r²SCAN+rVV10 at one k-point, without spin. A cell counts as relaxed if no force is over 0.15 eV/Å. A learned potential proposes how the ions follow a strain or a field, and directions in which it slides are pinned. That can leave one cell's modulus a fifth too high. The moduli are Voigt's averages, an upper bound. Neighbours are counted within 1.32 times the cation's usual distance to its three nearest anions, and their means are over the cations. The mean bond length averages each kind of bond's median. The formation energy is from the elements' crystals and molecules, whose runs had their own cutoff and k-meshes, with no correction. The electrons' responses are plain r²SCAN's. The spectrum is of independent electrons on a finer mesh, with the empty bands raised by HSE06's shift. Tauc's line is fitted where α is 30,000 to 200,000 per cm, and no gap is given where it ends well below the cells' lowest transitions. The index is at 633 nm, from ε∞ in a finite field, with that spectrum's dispersion.", "check_against_measurements": {"summary": "Against measurements on dense films and bulk glasses of oxides and oxynitrides, this method's mean error, and its root-mean-square error in a change, were: density 1% low and 5% (45 cases); Young's modulus 18% low and 21% (29 cases); index 1% high and 3% (34 cases); dielectric constant κ 3% low and 37% (76 cases); Tauc gap 13% low and 23% (31 cases, and 1 with no value). Over amorphous materials of all sorts, they were 1% high and 2% for 50 bond lengths, and 1% high and 13% for 53 coordination numbers. No formation energy or thermal conductivity was compared.", "properties": {"density": {"bar": "met", "least_change_taken_as_resolved": "12%"}, "Young's modulus": {"bar": "missed, with an error in a change of 21% (23% among films), against a bar of 11% and 64% for predicting no change", "least_change_taken_as_resolved": "26%"}, "refractive index": {"bar": "missed, with an error in a change of 4.1% among films, against a bar of 3.5% and 19% for predicting no change", "least_change_taken_as_resolved": "7%"}, "dielectric constant κ": {"bar": "missed, with an error in a change of 37% (45% among films), against a bar of 15% and 90% for predicting no change", "least_change_taken_as_resolved": "57%"}, "Tauc gap": {"bar": "missed, with an error in a change of 23%, against a bar of 9% and 39% for predicting no change", "least_change_taken_as_resolved": "26%"}, "mean bond length": {"bar": "missed, with an error in a change of 2.7% among films, against a bar of 2% and 22% for predicting no change", "least_change_taken_as_resolved": "4%"}, "mean coordination number": {"bar": "missed, with an error in a change of 13% (15% among films), against a bar of 10% and 69% for predicting no change", "least_change_taken_as_resolved": "17%"}}}, "density_g_per_cm3": {"mean": 2.388, "standard_error": 0.039, "cells": 6}, "youngs_modulus_gpa": {"mean": 52.137, "standard_error": 3.983, "cells": 5}, "refractive_index": {"mean": 1.536, "standard_error": 0.011, "cells": 4}, "static_dielectric_constant": {"mean": 4.767, "standard_error": 0.174, "cells": 4}, "tauc_gap_ev": {"mean": 6.157, "standard_error": 0.039, "cells": 4}, "mean_coordination": {"mean": 3.53, "standard_error": 0.033, "cells": 6}, "mean_bond_length_angstrom": {"mean": 1.548, "standard_error": 0.007, "cells": 6}, "formation_energy_ev_per_atom": {"mean": -2.591, "standard_error": 0.007, "cells": 6}, "reuss_lower_bound_on_youngs_modulus_gpa": 44.359, "neighbours": {"Al": {"O": {"number": 4.317, "median_distance_angstrom": 1.771}}, "B": {"O": {"number": 3.05, "median_distance_angstrom": 1.372}}, "Ge": {"O": {"number": 4.222, "median_distance_angstrom": 1.76}}, "O": {"Al": {"number": 0.731, "median_distance_angstrom": 1.771}, "B": {"number": 1.156, "median_distance_angstrom": 1.372}, "Ge": {"number": 0.204, "median_distance_angstrom": 1.76}, "P": {"number": 0.129, "median_distance_angstrom": 1.532}}, "P": {"O": {"number": 4.0, "median_distance_angstrom": 1.532}}}, "spectrum": {"note": "Near and below the gap it includes the defect states that so fast a quench leaves.", "photon_energy_ev": [5.2, 5.7, 6.2, 6.7, 7.2, 7.7, 8.2, 8.7, 9.2], "epsilon_2": [0.0, 0.003, 0.019, 0.054, 0.155, 0.272, 0.407, 0.608, 0.936]}, "notes_on_the_results": {"remarks": ["Cell 5 gave no elastic constants. They came out unstable, which this method's noise can cause.", "HSE06's highest filled and lowest empty levels at Γ, which may be a defect's, lie 6.13, 5.09, 6.00, 5.47 eV apart in the cells. It puts the six levels on each side of the gap 1.23 eV further apart, on average, than r²SCAN does.", "Tauc's line is fitted to the cells' mean r²SCAN spectrum of independent electrons, raised by that much, where α is 30,000 to 200,000 cm⁻¹. α first reaches 10,000 cm⁻¹ at 6.50 eV and 100,000 cm⁻¹ at 8.35 eV.", "The cells' own indices are 1.551, 1.523, 1.557, 1.512, and those cells' mean density is 2.411 g/cm³."]}, "run_times": ["melt and quench on the learned potential PET-MAD-S 1.6 (with VASP's single points, to correct its pressure), 6 runs (101 atoms): 3,196 to 5,104 s each on 4 vCPUs (Intel Xeon).", "r²SCAN+rVV10 relaxation in VASP, 6 runs (101 atoms): 561 to 4,243 s each on 16 vCPUs (AMD EPYC, Intel Xeon).", "r²SCAN response to a field in VASP, 4 runs (101 atoms): 1,023 to 1,814 s each on 16 vCPUs (AMD EPYC).", "r²SCAN+rVV10 force constants in VASP, 4 runs (101 atoms): 1,187 to 1,475 s each on 16 vCPUs (AMD EPYC).", "r²SCAN+rVV10 elastic constants in VASP, 5 runs (101 atoms): 1,787 to 2,295 s each on 16 vCPUs (AMD EPYC, Intel Xeon).", "HSE06 levels in VASP, 4 runs (101 atoms): 133 to 203 s each on 16 vCPUs (AMD EPYC).", "r²SCAN optical spectrum in VASP, 4 runs (101 atoms): 441 to 551 s each on 16 vCPUs (AMD EPYC, Intel Xeon).", "r²SCAN response to a field in VASP (again, by damped steps, as the Born charges had missed their sum rule) (101 atoms): 1,843 s on 16 vCPUs (AMD EPYC).", "r²SCAN+rVV10 elastic constants in VASP, with no result: 2,055 s on 16 vCPUs (AMD EPYC)."]}